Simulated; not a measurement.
{"formula": "AlN", "space_group": "P6_3mc", "property": "an insulator's onset of absorption, refractive index and limiting solar efficiency", "method": {"name": "an absorption spectrum, starting from the crystal as relaxed in r²SCAN", "program": "dft", "settings": {"gap": "own", "wavelength": 589, "thickness": 500}, "run_in": "r²SCAN", "by_quantity": ["optical gap: r²SCAN with independent particles and r²SCAN's gap, where absorption reaches 1 per μm", "birefringence: r²SCAN with independent particles and r²SCAN's gap, at 589 nm; in size", "birefringence: r²SCAN with independent particles and r²SCAN's gap, at long wavelengths; in size", "electronic permittivity: r²SCAN with independent particles and r²SCAN's gap; a mean over directions", "refractive index: r²SCAN with independent particles and r²SCAN's gap, at 589 nm; a mean over directions", "refractive index: r²SCAN with independent particles and r²SCAN's gap, at long wavelengths; a mean over directions"], "in_general": "Direct transitions are summed as independent particles, usually on r²SCAN's bands, and all are moved by one shift, to the chosen method's least direct gap. Excitons, local fields, phonons and spin–orbit coupling are left out. Abbe numbers are typically a quarter too high, and absorption near the edge is often only half the measured. The DFT code gives the shifted dielectric function and the gap's transitions, from few k-points, since it interpolates by k·p theory. Our own scripts work out the absorption, indices, Kane energy and a film's limiting efficiency under NREL's ASTM G173 spectrum."}, "values": {"photon_energy_at_which_absorption_reaches_1_per_μm_in_eV": 4.97, "height_of_the_onset_of_absorption_above_the_band_gap_in_eV": 0.09, "Kane_energy_of_the_transition_across_the_least_direct_gap_in_eV": 4.73, "spread_of_the_onset_of_absorption_between_polarisations_in_eV": 0.22, "absorption_coefficient_at_589_nm_in_per_μm": 0, "limiting_solar_efficiency_of_a_film_500_nm_thick_in_%": 0, "refractive_index_at_589_nm": 2.09, "refractive_index_at_589_nm_if_that_lies_below_the_direct_gap": 2.09, "long-wave_refractive_index_by_independent_particles": 2.05, "electronic_permittivity_by_independent_particles": 4.19, "birefringence_at_589_nm": 0.046, "birefringence_at_589_nm_if_that_lies_below_the_direct_gap": 0.046, "long-wave_birefringence_by_independent_particles": 0.04, "Abbe_number": 37.0}, "structure": {"cell": {"a": 3.107, "c": 4.978}, "sites": [["Al", "2b", "1/3", "2/3", 0], ["N", "2b", "1/3", "2/3", 0.3816]], "relaxed_in": "r²SCAN", "starting_structure": "a measured one from the Crystallography Open Database"}, "notes_on_the_results": {"notes": ["Optical spectrum by independent particles, in the DFT code with r²SCAN, without excitons, local fields, phonons or spin–orbit coupling. The least direct gap is the same as in r²SCAN, 4.88 eV. That is also its band gap.", "The transition across r²SCAN's least direct gap, at Γ, is allowed: its Kane energy 2|p|²/m is 4.73 eV, as a mean over polarisations (0.00 across c and 14 along c).", "Averaged over polarisations, absorption reaches 1 per μm (10⁴ cm⁻¹) at 4.97 eV, which is 0.09 eV above the band gap of 4.88 eV, and 10 per μm at 5.99 eV. At 589 nm (2.10 eV) there is none.", "Some polarisation reaches 1 per μm at 4.89 eV, and at 5.11 eV all of them do, a spread of 0.22 eV. By axis, it is first reached at 5.11 eV across c and 4.89 eV along c.", "Up to 12 eV, the mean ε₂ has peaks of 7.7 at 8.3 eV and 6.2 at 11.7 eV.", "With the ions held, the mean permittivity is 4.19 in the static limit, for a long-wave index of 2.05 and a birefringence of 0.040. At 589 nm the mean refractive index is 2.09 (2.07 across c and 2.12 along c), with a birefringence of 0.046. The mean index rises by 0.0294 from 656 to 486 nm, for an Abbe number of 37.0.", "So wide a gap takes little sunlight: a film 500 nm thick would have a limiting efficiency of 0.0%."]}, "run_times": {"this_calculation": ["r²SCAN single point with independent-particle optics, 2 runs (4 atoms, 486 k-points): 8 s (1 k-point for the optics, 8 empty bands) and 13 s (11 empty bands) on 4 vCPUs (Intel Xeon)."]}}